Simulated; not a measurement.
{"film": "amorphous In–Zn oxide (In:Zn = 1:2)", "defect": "one added H", "series": "Added H atoms in amorphous In–Zn oxide (In:Zn = 1:2), from site to site", "method": "Plane-wave PAW DFT in our DFT code, at the one k-point (¼, ¼, ¼) and at the film's own fixed lattice. r²SCAN found the structures, with the middle of a smooth cutoff at 330 eV in the searches and then at 540 eV. HSE06, DD-PBE0 and HISS are single points at those structures, at 510 eV. DD-PBE0 has 1/ε∞ = 0.249 of exact exchange, by the film's calculated ε∞, and HISS is a double range-separated hybrid. An even number of electrons was relaxed without spin, and then tested for a lower magnetic state in r²SCAN, but in the hybrids only at saddles with a narrow gap. \"HSE06, relaxed\" is no single point, but has each structure converged again in HSE06. At each charge DFT relaxed starting structures about the site, and for a full shell that stayed there a learned potential proposed more. The lowest form at the site was taken, which needn't be the lowest in the cell. Where hops were searched, it then settled, step by step, into any lower minimum that it reaches with its electrons kept, either over less than 0.2 eV or, if that minimum is no hop away, by a way no higher than its lowest hop. Values are for the settled form unless they say otherwise. H was searched throughout one sphere, of radius 3.5 Å about an O, so its forms lie at different places. At +1 it's a hydroxyl. At −1 it was searched as H⁻ on metal, and separately as a hydroxyl beside two electrons that metals trap within 4.2 Å of the H, and a level takes the lower of those in each method unless it says otherwise. That second search mostly began by drawing two metals together as the O between them made way. It had no learned potential, hops or settling, so how fast its form arises is unknown, and charge 0 wasn't started from it. A hop moves an O or H by over 1.5 Å to another site, or changes what an H is bonded to. It keeps any trapped electrons at every minimum and saddle on its way, and in r²SCAN has a barrier back of at least 0.15 eV. Its barrier is r²SCAN's highest saddle over the start, with no zero-point energy or correction for images. Where it has several, those within 0.1 eV of that one were tested too, and some lower ones, as where its prefactor is large. Its rate adds the waiting time over any of them that lengthens the wait by a quarter or more in some method. An untested one may still be the slowest. A rate is along that one way, and counts no time in any minimum but the start. A hop's end may fall further. A single hop may be undone, so these aren't the activation energies of diffusion. Climbing-image nudged elastic bands (NEBs) ran towards the likeliest neighbouring minima. A saddle was sought at each hump, and any that converged was relaxed down both sides, until saddles, or NEBs with no hump, joined the two ends, or a few rounds had run. The lowest hops found are given, with each sort of end in turn. Rates are from harmonic transition-state theory with quantum modes and no thermal expansion, times Skodje and Truhlar's tunnelling factor for a parabolic barrier. A prefactor is one saddle's rate divided by exp(−barrier/kT), so it includes the zero-point energy, which the barrier leaves out. Every method's rate has r²SCAN's prefactor, in which any other mode within 15 cm⁻¹ of zero counts as 15. The modes are the whole cell's, at the lower cutoff. Structures and charges are r²SCAN's. In, Ga and Zn count as bonded to O within 2.65, 2.35 and 2.5 Å, and to H within 2.45, 2.2 and 2.25. A bond to O is broken or made if it passes that by 0.15 Å on both sides. Coordinates are in Å from the O, the vacant site, the H or the middle of two H.", "film's_making": "The film is modelled by 7 cubic, periodic and stoichiometric cells of 156 atoms, with no surface and no hydrogen of their own. A learned potential cooled each from a melt, at 10 K/ps from 1,900 to 700 K, at no pressure. 1 more of this film's cells was dropped for beginning to crystallise. r²SCAN relaxed the cells to zero pressure, though a cube keeps a shear stress of about 1 GPa, and aged them: it put a vacancy (neutral, and +2) or a proton at each O, or a hydride beside each metal atom, relaxed, undid that and relaxed again, and kept any form that was over 0.04 eV lower with no O–O or metal–metal bond. A wider search can still find lower ones. A sputtered or ALD film isn't made so, and its structure may differ.", "known_errors": "At 34 sites r²SCAN's search was repeated with twice the effort and another seed. Of their 50 lowest barriers, 37 stayed within 0.05 eV. The rest moved by a median of 24%, and three several-fold, mostly as the defect began in another form. At the full cutoff and with opposite finite differences, 12 hops' r²SCAN prefactors moved by 0.08 of a decade (root mean square; 20%), but the harmonic approximation itself wasn't tested. Converged again in cells eight times as large, in r²SCAN at the lower cutoff, 61 barriers moved by 0.10 eV (root mean square; 12% of their mean), and most where the defect rearranges the film widely. Nine more had saddles whose filled level lay over r²SCAN's conduction edge or within 0.3 eV of it, and at least four of those ionised. Even with their electrons kept at the defect, the nine fell by 25% on average (17% in HSE06 at those structures), and two by over 75%. At the same structures, 31 r²SCAN barriers differed in VASP by 0.05 eV (root mean square; 6%). Against the RPA at the same structures, 36 barriers of defects with H were on average 12% lower in r²SCAN, and 7 to 8% in HSE06 and DD-PBE0, while HISS's scattered by 12%. For 24 of bare vacancies, the root mean square difference was 5% in HSE06 and DD-PBE0, 10% in r²SCAN and 14% in HISS. ", "lab_check": "We found no measurement of single hops in a film, or of H⁻'s, so only H⁺'s long-range diffusion was tested. For H⁺ in crystalline In₂O₃, HSE06's diffusivity at 450 °C was 6 times the measured one, within our bar of 30 times, but its activation energy was 44% (0.21 eV) too high, which misses our bar of 25%. In amorphous InGaZnO₄, HSE06's diffusivity (a geometric mean of eight cells) was off from four measured ones by a factor of 12 (from the logarithms' root mean square), within the bar of 30, being about 12 times too low at 100 °C and 19 times too high at 400. Its activation energy was 54% (0.44 eV) over the slope through those four, which misses the bar of 25%, and the other methods' were 46 to 68% over. The search was widened after the first comparison, in which HSE06 had a factor of 14 and 61%. The four are from one study, by way of a later paper's figure, of films rich in H whose ratio we took to be 1:1:1, and don't lie on one line: deuterium's slope up to 200 °C is 0.89 eV, and H's from 300 °C is 1.29. In crystalline ZnO, where we set no bar as measured slopes disagree, HSE06's diffusivity at 300 °C was about 85 times two measured ones, which traps may lower. Models of films' anneals and transistors' drift that were built on like calculations have missed their tests against measurements.", "cell": {"atoms": "In24 Zn48 O84", "side_Å": 12.53, "film's_density_g/cm³": 6.17}, "site": "cell 2, site 138, an O that was chosen at random, apart from its cell's others", "charges": [{"charge": "+1", "start": {"hydrogen_is": "a hydroxyl", "hydrogen": [{"nearest_O_Å": 1.03, "next_O_Å": 1.49, "between_those_O_Å": 2.51, "nearest_O's_metals": "Zn at 1.95 Å (4 O), Zn at 1.99 Å (4 O), Zn at 2.04 Å (4 O)", "Bader_charge_e": 0.64}]}, "search": "15 relaxations at neighbouring places, 55 NEBs and 61 saddles", "hops": [{"hop": "the proton moves to another O", "saddles_on_the_way": 2, "H_moves_Å": [0.6], "film's_change": {"furthest_move": "Zn by 1.41 Å", "move_over_0.5_Å": "3 Zn and 3 O", "bonds_broken": "6 Zn–O", "bonds_made": "1 In–O and 3 Zn–O"}, "saddle": {"its_unstable_mode_moves_most": "H", "hydrogen": [{"nearest_O_Å": 1.196, "next_O_Å": 1.25, "between_those_O_Å": 2.38, "nearest_O's_metals": "Zn at 1.94 Å (4 O), Zn at 1.96 Å (4 O), Zn at 1.98 Å (4 O)", "Bader_charge_e": 0.61}], "atoms_within_3.5_Å_of_the_moving_H_xyz": "H 0.00 0.00 0.00; O -0.44 -0.81 0.77; O 0.66 0.33 -1.02; Zn 0.54 -1.84 -0.61; Zn -0.79 0.82 -2.38; O 1.30 2.02 1.16; Zn 0.33 -0.81 2.55; Zn -2.28 -1.47 0.75; Zn -0.50 2.15 1.83; In 1.30 2.50 -0.98; In 2.95 -0.10 -0.55; O -2.39 1.27 -1.49; O 2.32 -2.08 0.05; O -0.71 0.70 3.26", "imaginary_wavenumber_cm⁻¹": 939}, "end": {"hydrogen_is": "a hydroxyl", "hydrogen": [{"nearest_O_Å": 0.997, "next_O_Å": 1.69, "between_those_O_Å": 2.59, "nearest_O's_metals": "Zn at 2.08 Å (4 O), In at 2.25 Å (6 O), In at 2.44 Å (5 O), Zn at 2.47 Å (4 O)", "Bader_charge_e": 0.61}]}, "end_over_the_start_eV": {"r²SCAN": 0.26, "HSE06": 0.26, "DD-PBE0": 0.25, "HISS": 0.09}, "barrier_eV": {"r²SCAN": 0.47, "HSE06": 0.49, "DD-PBE0": 0.49, "HISS": 0.4}, "barrier's_range_across_methods": {"eV": 0.09, "percent_of_their_mean": 20}, "zero-point_change_eV": -0.04, "rates": {"100 °C": {"prefactor_THz": 46.0, "log10_of_the_rate_per_second": {"r²SCAN": 7.3, "HSE06": 7.0, "DD-PBE0": 7.0, "HISS": 8.3}, "range_in_decades": 1.3, "H's_rate_over_D's": 3.6}, "250 °C": {"prefactor_THz": 23.0, "log10_of_the_rate_per_second": {"r²SCAN": 8.8, "HSE06": 8.6, "DD-PBE0": 8.6, "HISS": 9.5}, "range_in_decades": 0.9, "H's_rate_over_D's": 2.4}, "400 °C": {"prefactor_THz": 17.0, "log10_of_the_rate_per_second": {"r²SCAN": 9.7, "HSE06": 9.5, "DD-PBE0": 9.5, "HISS": 10.2}, "range_in_decades": 0.7, "H's_rate_over_D's": 2.0}}, "notes": ["At the end, relaxing in HSE06 led to another structure, with a move of 0.7 Å, so that has no value."]}, {"hop": "the proton moves to another O", "saddles_on_the_way": 2, "H_moves_Å": [2.24], "film's_change": {"furthest_move": "Zn by 1.37 Å", "move_over_0.5_Å": "5 Zn and 3 O", "bonds_broken": "8 Zn–O", "bonds_made": "4 Zn–O"}, "saddle": {"its_unstable_mode_moves_most": "H", "hydrogen": [{"nearest_O_Å": 1.229, "next_O_Å": 1.32, "between_those_O_Å": 2.54, "nearest_O's_metals": "Zn at 2.00 Å (4 O), Zn at 2.10 Å (4 O), In at 2.16 Å (4 O)", "Bader_charge_e": 0.61}], "atoms_within_3.5_Å_of_the_moving_H_xyz": "H 0.00 0.00 0.00; O -0.57 0.66 -0.87; O 0.57 -0.88 0.79; Zn 0.92 0.46 -2.19; Zn -1.10 -1.93 1.01; Zn 1.89 -1.79 -0.37; O 2.48 0.01 -1.05; In -2.40 -0.34 -1.40; O -1.53 -2.16 -0.91; O -2.24 -0.55 1.78; Zn 1.08 1.98 1.91; Zn -0.83 2.72 -1.17; Zn -1.00 0.47 2.90; Zn 1.65 -1.07 2.51; O -0.89 2.35 2.33; Zn -0.05 -2.67 -2.16; O 1.08 3.19 -0.68; O 0.91 0.55 3.28; O 0.52 -1.14 -3.27", "imaginary_wavenumber_cm⁻¹": 1255}, "end": {"hydrogen_is": "a hydroxyl", "hydrogen": [{"nearest_O_Å": 0.977, "next_O_Å": 2.41, "between_those_O_Å": 3.27, "nearest_O's_metals": "Zn at 2.05 Å (4 O), Zn at 2.09 Å (4 O), In at 2.19 Å (4 O)", "Bader_charge_e": 0.59}]}, "end_over_the_start_eV": {"r²SCAN": 0.62, "HSE06": 0.63, "DD-PBE0": 0.63, "HISS": 0.44}, "barrier_eV": {"r²SCAN": 0.99, "HSE06": 1.06, "DD-PBE0": 1.06, "HISS": 1.01}, "barrier's_range_across_methods": {"eV": 0.07, "percent_of_their_mean": 7}, "zero-point_change_eV": -0.06, "rates": {"100 °C": {"prefactor_THz": 150.0, "log10_of_the_rate_per_second": {"r²SCAN": 0.8, "HSE06": -0.2, "DD-PBE0": -0.2, "HISS": 0.5}, "range_in_decades": 0.9, "H's_rate_over_D's": 5.7}, "250 °C": {"prefactor_THz": 43.0, "log10_of_the_rate_per_second": {"r²SCAN": 4.1, "HSE06": 3.4, "DD-PBE0": 3.4, "HISS": 3.9}, "range_in_decades": 0.7, "H's_rate_over_D's": 2.9}, "400 °C": {"prefactor_THz": 25.0, "log10_of_the_rate_per_second": {"r²SCAN": 6.0, "HSE06": 5.5, "DD-PBE0": 5.5, "HISS": 5.8}, "range_in_decades": 0.5, "H's_rate_over_D's": 2.2}}}, {"hop": "the proton moves to another O", "saddles_on_the_way": 3, "H_moves_Å": [2.99], "film's_change": {"furthest_move": "Zn by 1.37 Å", "move_over_0.5_Å": "3 Zn and 2 In", "bonds_broken": "1 In–O and 5 Zn–O", "bonds_made": "2 In–O and 5 Zn–O"}, "saddle": {"its_unstable_mode_moves_most": "H", "hydrogen": [{"nearest_O_Å": 1.182, "next_O_Å": 1.24, "between_those_O_Å": 2.38, "nearest_O's_metals": "Zn at 2.06 Å (4 O), Zn at 2.12 Å (4 O), In at 2.15 Å (6 O)", "Bader_charge_e": 0.59}], "atoms_within_3.5_Å_of_the_moving_H_xyz": "H 0.00 0.00 0.00; O -0.82 -0.84 0.17; O 0.49 1.10 -0.29; Zn -1.51 1.04 -0.55; Zn 0.09 -1.29 1.96; Zn 1.47 1.50 1.31; In 0.27 -2.27 -1.01; Zn 1.64 0.81 -1.81; O 1.60 -2.14 0.89; O 0.96 -0.90 -2.52; O 0.89 0.23 2.81; O -1.83 0.61 -2.40", "imaginary_wavenumber_cm⁻¹": 606}, "end": {"hydrogen_is": "a hydroxyl", "hydrogen": [{"nearest_O_Å": 0.971, "next_O_Å": 2.06, "between_those_O_Å": 3.0, "nearest_O's_metals": "Zn at 2.10 Å (4 O), In at 2.17 Å (6 O)", "Bader_charge_e": 0.56}]}, "end_over_the_start_eV": {"r²SCAN": 0.33, "HSE06": 0.44, "DD-PBE0": 0.44, "HISS": 0.57}, "barrier_eV": {"r²SCAN": 1.09, "HSE06": 1.1, "DD-PBE0": 1.1, "HISS": 1.01}, "barrier's_range_across_methods": {"eV": 0.09, "percent_of_their_mean": 8}, "zero-point_change_eV": -0.03, "other_saddles_that_slow_it": [{"over_r²SCAN's_highest_eV": {"r²SCAN": -0.17, "HSE06": -0.1, "DD-PBE0": -0.11, "HISS": -0.19}, "imaginary_wavenumber_cm⁻¹": 429, "zero-point_change_eV": 0.05, "prefactor_THz": {"100 °C": 9.2, "250 °C": 15.0, "400 °C": 20.0}}], "rates": {"100 °C": {"prefactor_THz": 200.0, "log10_of_the_rate_per_second": {"r²SCAN": -0.4, "HSE06": -0.8, "DD-PBE0": -0.8, "HISS": 0.6}, "range_in_decades": 1.4, "H's_rate_over_D's": 2.6}, "250 °C": {"prefactor_THz": 130.0, "log10_of_the_rate_per_second": {"r²SCAN": 3.5, "HSE06": 3.2, "DD-PBE0": 3.3, "HISS": 4.3}, "range_in_decades": 1.1, "H's_rate_over_D's": 1.9}, "400 °C": {"prefactor_THz": 98.0, "log10_of_the_rate_per_second": {"r²SCAN": 5.7, "HSE06": 5.5, "DD-PBE0": 5.5, "HISS": 6.4}, "range_in_decades": 0.8, "H's_rate_over_D's": 1.6}}, "notes": ["At the saddle, relaxing in HSE06 led to another structure, with a move of 0.6 Å, so that has no value.", "At the end, relaxing in HSE06 led to another structure, with a move of 0.6 Å, so that has no value.", "Its rates, and H's over D's (in r²SCAN), count the other saddle given too, while the barrier and the prefactor beside them are those of r²SCAN's highest alone. A height over it is from single points at both saddles, as the search left them, with spin tested only at a narrow gap."]}], "notes": ["At the start, relaxing in HSE06 led to another structure, with a move of 0.6 Å, so that has no value."]}, {"charge": "−1", "start": {"hydrogen_is": "H on metal", "hydrogen": [{"nearest_O_Å": 2.587, "its_metals": "Zn at 1.65 Å (3 O), In at 1.86 Å (4 O)", "Bader_charge_e": -0.42}]}, "search": "22 relaxations at neighbouring places, 19 NEBs and 16 saddles, after pooling with another search in this cell", "ionising": "It can give electrons to the conduction band, as it becomes a hydroxyl. In r²SCAN the lowest such way found has its top 0.56 eV over the start. That is only an upper bound, and has no rate, since the band lies well over its true edge at this k-point.", "hops": [{"hop": "H moves among the metals", "saddles_on_the_way": 3, "H_moves_Å": [4.94], "film's_change": {"furthest_move": "O by 1.54 Å", "move_over_0.5_Å": "4 O and 1 Zn", "bonds_broken": "1 In–O and 3 Zn–O", "bonds_made": "1 In–O and 3 Zn–O"}, "saddle": {"its_unstable_mode_moves_most": "H", "hydrogen": [{"nearest_O_Å": 2.468, "its_metals": "Zn at 1.75 Å (4 O)", "Bader_charge_e": -0.48}], "atoms_within_3.5_Å_of_the_moving_H_xyz": "H 0.00 0.00 0.00; Zn 1.44 -0.53 0.84; Zn -0.07 -1.95 -1.33; O 0.21 -0.09 2.46; Zn -0.14 1.82 1.80; In -1.32 -1.36 1.72; O 2.53 0.39 -0.85; O 1.46 -2.29 -0.16; In 1.09 1.33 -2.15; O -1.73 -2.16 -0.27; O 0.39 -0.65 -2.70; O -2.36 1.56 0.74; O 0.13 3.03 0.21; O -0.92 1.82 -2.53; In -1.75 2.75 -0.83", "imaginary_wavenumber_cm⁻¹": 121}, "end": {"hydrogen_is": "H on metal", "hydrogen": [{"nearest_O_Å": 2.452, "its_metals": "Zn at 1.61 Å (3 O), In at 2.26 Å (4 O), In at 2.41 Å (6 O)", "Bader_charge_e": -0.44}]}, "end_over_the_start_eV": {"r²SCAN": 0.25, "HSE06": 0.09, "DD-PBE0": 0.1, "HISS": -0.08}, "barrier_eV": {"r²SCAN": 0.53, "HSE06": 0.52, "DD-PBE0": 0.53, "HISS": 0.62}, "barrier's_range_across_methods": {"eV": 0.11, "percent_of_their_mean": 19}, "zero-point_change_eV": -0.07, "rates": {"100 °C": {"prefactor_THz": 27.0, "log10_of_the_rate_per_second": {"r²SCAN": 6.3, "HSE06": 6.5, "DD-PBE0": 6.3, "HISS": 5.0}, "range_in_decades": 1.4, "H's_rate_over_D's": 1.6}, "250 °C": {"prefactor_THz": 18.0, "log10_of_the_rate_per_second": {"r²SCAN": 8.2, "HSE06": 8.3, "DD-PBE0": 8.2, "HISS": 7.3}, "range_in_decades": 1.0, "H's_rate_over_D's": 1.4}, "400 °C": {"prefactor_THz": 14.0, "log10_of_the_rate_per_second": {"r²SCAN": 9.2, "HSE06": 9.3, "DD-PBE0": 9.2, "HISS": 8.5}, "range_in_decades": 0.8, "H's_rate_over_D's": 1.3}}, "notes": ["At the end, relaxing in HSE06 led to another structure, with a move of 0.6 Å, so that has no value."]}, {"hop": "from H on metal to a hydroxyl", "saddles_on_the_way": 1, "H_moves_Å": [2.43], "film's_change": {"furthest_move": "O by 0.59 Å", "move_over_0.5_Å": "1 O", "bonds_broken": "1 In–O", "bonds_made": "1 Zn–O"}, "saddle": {"its_unstable_mode_moves_most": "H", "hydrogen": [{"nearest_O_Å": 1.581, "its_metals": "In at 1.74 Å (3 O), Zn at 2.24 Å (4 O)", "Bader_charge_e": -0.09}], "atoms_within_3.5_Å_of_the_moving_H_xyz": "H 0.00 0.00 0.00; O 1.54 0.25 0.25; In -0.91 -1.39 -0.52; Zn 0.92 2.02 -0.31; Zn -0.80 1.45 2.24; Zn 2.50 -0.52 -1.18; O -0.57 2.74 0.77; O 0.19 -3.07 0.08; O -0.56 -1.46 2.66; Zn 2.35 0.06 2.04; O -2.09 1.71 -1.75; O -2.94 -1.46 0.15; Zn -3.26 0.29 -0.93; O 0.93 1.14 3.09; Zn 0.72 -2.75 1.96; O -1.09 -2.07 -2.55", "imaginary_wavenumber_cm⁻¹": 827}, "end": {"hydrogen_is": "a hydroxyl", "hydrogen": [{"nearest_O_Å": 0.977, "next_O_Å": 2.74, "between_those_O_Å": 3.48, "nearest_O's_metals": "Zn at 1.98 Å (4 O), Zn at 2.05 Å (4 O), Zn at 2.11 Å (4 O)", "Bader_charge_e": 0.5}], "trapped_electrons": {"of_the_highest_filled_level": "In with 3 O has 24% (and gains 0.84 e)"}}, "end_over_the_start_eV": {"r²SCAN": 0.23, "HSE06": 0.13, "DD-PBE0": 0.15, "HISS": 0.24}, "barrier_eV": {"r²SCAN": 1.13, "HSE06": 1.07, "DD-PBE0": 1.08, "HISS": 1.08}, "barrier's_range_across_methods": {"eV": 0.07, "percent_of_their_mean": 6}, "zero-point_change_eV": -0.02, "rates": {"100 °C": {"prefactor_THz": 42.0, "log10_of_the_rate_per_second": {"HSE06": -0.8, "DD-PBE0": -0.9, "HISS": -0.9}, "range_in_decades": 0.1, "H's_rate_over_D's": 2.4}, "250 °C": {"prefactor_THz": 29.0, "log10_of_the_rate_per_second": {"HSE06": 3.2, "DD-PBE0": 3.1, "HISS": 3.1}, "range_in_decades": 0.1, "H's_rate_over_D's": 1.9}, "400 °C": {"prefactor_THz": 25.0, "log10_of_the_rate_per_second": {"HSE06": 5.4, "DD-PBE0": 5.3, "HISS": 5.3}, "range_in_decades": 0.1, "H's_rate_over_D's": 1.7}}, "notes": ["At the saddle, in r²SCAN, the highest filled level lies over the conduction edge or within 0.3 eV of it, so in a larger cell the band may take its electrons.", "At the saddle, relaxing in HSE06 led to another structure, with a move of 0.6 Å, so that has no value.", "At the end, in r²SCAN and HSE06, the highest filled level lies over the conduction edge or within 0.3 eV of it, so in a larger cell the band may take its electrons.", "At the end, relaxing in HSE06 led to another structure, with a move of 0.6 Å, so that has no value."]}, {"hop": "H moves among the metals", "saddles_on_the_way": 2, "H_moves_Å": [2.99], "film's_change": {"furthest_move": "O by 1.73 Å", "move_over_0.5_Å": "2 O and 2 Zn", "bonds_broken": "2 Zn–O", "bonds_made": "4 Zn–O"}, "saddle": {"its_unstable_mode_moves_most": "H", "hydrogen": [{"nearest_O_Å": 2.18, "its_metals": "Zn at 1.75 Å (4 O), Zn at 1.80 Å (4 O), In at 1.83 Å (4 O)", "Bader_charge_e": -0.4}], "atoms_within_3.5_Å_of_the_moving_H_xyz": "H 0.00 0.00 0.00; Zn -0.42 -0.68 -1.56; Zn -0.88 1.33 0.84; In 1.45 -0.42 1.05; O 1.47 -1.21 -1.07; O -1.84 0.90 -0.80; O -0.28 0.05 2.20; O 0.42 2.72 0.16; O -0.30 0.51 -3.05; Zn -1.55 -2.73 0.31; O -1.96 -1.94 -1.53; O 3.01 0.90 1.32", "imaginary_wavenumber_cm⁻¹": 387}, "end": {"hydrogen_is": "H on metal", "hydrogen": [{"nearest_O_Å": 2.524, "its_metals": "Zn at 1.72 Å (4 O), In at 1.92 Å (4 O)", "Bader_charge_e": -0.45}]}, "end_over_the_start_eV": {"r²SCAN": 0.23, "HSE06": 0.12, "DD-PBE0": 0.13, "HISS": 0.03}, "barrier_eV": {"r²SCAN": 1.21, "HSE06": 1.08, "DD-PBE0": 1.1, "HISS": 1.0}, "barrier's_range_across_methods": {"eV": 0.21, "percent_of_their_mean": 19}, "zero-point_change_eV": 0.04, "rates": {"100 °C": {"prefactor_THz": 2.6, "log10_of_the_rate_per_second": {"HSE06": -2.2, "DD-PBE0": -2.4, "HISS": -1.1}, "range_in_decades": 1.3, "H's_rate_over_D's": 1.3}, "250 °C": {"prefactor_THz": 3.3, "log10_of_the_rate_per_second": {"HSE06": 2.1, "DD-PBE0": 2.0, "HISS": 2.9}, "range_in_decades": 0.9, "H's_rate_over_D's": 1.3}, "400 °C": {"prefactor_THz": 3.7, "log10_of_the_rate_per_second": {"HSE06": 4.5, "DD-PBE0": 4.4, "HISS": 5.1}, "range_in_decades": 0.7, "H's_rate_over_D's": 1.3}}, "notes": ["At the saddle, in r²SCAN, the highest filled level lies over the conduction edge or within 0.3 eV of it, so in a larger cell the band may take its electrons.", "At the saddle, relaxing in HSE06 led to another structure, with a move of 0.6 Å, so that has no value."]}], "notes": ["At the start, relaxing in HSE06 led to another structure, with a move of 0.6 Å, so that has no value."]}], "note_on_the_runs": "A run of rough relaxations has up to four, with the time of all and the steps of the longest.", "run_times": ["rough r²SCAN relaxations of a search, in our DFT code, 10 runs (157 atoms): 236 to 711 s each on 4 vCPUs (AMD EPYC, Intel Xeon).", "rough r²SCAN bands, with their saddles and descents, in our DFT code, 40 runs (157 atoms): 89 to 3,770 s each on 8 vCPUs (AMD EPYC, AMD EPYC 9755, Intel Xeon).", "rough r²SCAN bands, with their saddles and descents, in our DFT code, 34 runs (157 atoms): 217 to 2,547 s each on 4 vCPUs (AMD EPYC, Intel Xeon).", "r²SCAN saddle search and single point, in our DFT code, 7 runs (157 atoms): 198 to 1,312 s each on 8 vCPUs (Intel Xeon).", "single points in HSE06, DD-PBE0, HISS, with the search for lower states, in our DFT code, 12 runs (157 atoms): 36 to 120 s each on one H100.", "HSE06 saddle search and single point, in our DFT code, 6 runs (157 atoms): 25 to 49 s each on one H100.", "r²SCAN relaxation and single point, in our DFT code, 6 runs (157 atoms): 120 to 1,137 s each on 8 vCPUs (AMD EPYC, Intel Xeon).", "HSE06 relaxation and single point, in our DFT code, 6 runs (157 atoms): 23 to 31 s each on one H100.", "the whole cell's rough r²SCAN force constants, by finite differences, in our DFT code, 10 runs (157 atoms): 160 to 206 s each on one H100.", "a rough r²SCAN saddle and its descents, in our DFT code (157 atoms): 381 s on 4 vCPUs (AMD EPYC 9755).", "single points in r²SCAN, HSE06, DD-PBE0, HISS, with the search for lower states, in our DFT code, 4 runs (157 atoms): 44 to 50 s each on one H100."]}